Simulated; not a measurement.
{"formula": "Al2WO6", "space_group": "P4_2/mnm", "property": "vacancy", "of": {"defect": "O vacancy", "site": ["O", "8j", 0.3017, 0.3017, 0.3338], "charge": 0}, "method": {"name": "r²SCAN supercell, relaxed in a fixed cell", "program": "dft", "known_error": "In 25 pure metals the vacancy's energy was 0.3 eV from the measured one on average and up to 1.1 eV off, and O's in twelve oxides 0.8 eV and up to 1.9; no alloy or metallic compound was checked, and of magnetic compounds only two oxides, whose O vacancies were 0.3 and 0.9 eV too high."}, "notes": ["It is in a supercell of 108 atoms that repeats every 10.0 Å.", "In the compound the chemical potential of O is at most its element's, and wherever it is lower, the vacancy costs less by as much.", "This functional tends to spread electrons that may really be localised, with a distortion and a deep level, and no starting structure was made to localise a single one.", "Only the neutral defect was calculated, though in a crystal with a gap a charged one may cost less.", "An element's sites are numbered in the order in which the structure lists them.", "The values leave out spin–orbit coupling.", "The remaining notes are on the crystal's structure and ground state.", "The gap in r²SCAN is typically 20 to 30% too narrow, by our tests."], "values": {"formation_energy_with_its_atom_put_in_its_element_eV": 5.5, "the_same_with_no_atom_moved_eV": 6.65, "element_as": "O₂ molecules", "change_of_net_moment_muB": 1.9}, "structure": {"cell": {"a": 4.486, "c": 8.604}, "sites": [["Al", "4e", 0, 0, 0.3359], ["W", "2a", 0, 0, 0], ["O", "4f", 0.3048, 0.3048, 0], ["O", "8j", 0.3017, 0.3017, 0.3338]], "relaxed_in": "r²SCAN", "starting_structure": "a calculated one from the Alexandria database"}, "ground_state": {"method": "r²SCAN", "program": "dft", "energy_above_hull_meV_per_atom": 13, "magnetic_order": "none"}, "notes_on_the_results": {"notes": ["Of the sites that DFT relaxed, the cheapest is O2.", "Relaxing moves the nearest atoms: 1 W by 0.24 Å outwards; 2 Al by 0.22 Å outwards on average.", "The crystal's gap in r²SCAN is 2.01 eV, and the vacancy leaves 1.0 electrons in it, about 1.7 eV above the valence band, and 1.0 electrons in the conduction band or near it. Electrons or holes crowd the band of so small a cell, and an estimate of that, 0.11 eV, has been taken off the energy. Even so, the vacancy's energy can lie 0.5 eV from a lone one's.", "A learned potential (PET-OMat) gave DFT its first guesses, and found no other low minimum by pushing the atoms around this vacancy. Also relaxed: O1, 0.14 eV higher (its largest move is W's 0.31 Å and its highest filled level lies about 2.1 eV above the valence band)."]}, "run_times": {"this_property": ["The learned potential PET-OMat, relaxations of a supercell with a vacancy (107 atoms, 2 defect positions): 93 s on 16 vCPUs (Intel Xeon).", "r²SCAN relaxation in a fixed cell, 7 runs (9 k-points): from 23 s (107 atoms, 6 steps) to 99 s (107 atoms, spin-polarised, 11 steps) on 16 vCPUs, summing to 7.3 min.", "r²SCAN single point, 12 runs (107 atoms): from 22 s (9 k-points) to 75 s (9 k-points, spin-polarised) on 16 vCPUs, summing to 9.7 min.", "r²SCAN single point, 2 runs (18 atoms): 5 s (54 k-points) and 5 s (108 k-points) on 4 vCPUs (AMD EPYC).", "Together these used 5.0 vCPU-hours.", "Its runs, timed or not, include those on the perfect crystal, but not any shared ones behind its element's energy."]}}